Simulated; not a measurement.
{"formula": "CuMg2V2O8", "space_group": "P2_1/c", "property": "shifts of the vibrations at Γ with pressure", "method": {"name": "harmonic modes at Γ, from force constants by displacements in r²SCAN, in cells with 2% less and more volume, with the shape and atoms relaxed, in the same magnetic order", "program": "The DFT code, with our own scripts for the modes and their slopes", "known_error": "We haven't tested a magnet's slopes against measurement, but in 14 insulators without moments, half of 62 measured slopes, all under 10 cm⁻¹ per GPa, were met within 0.4."}, "notes": ["A Grüneisen parameter is −d ln ν/d ln V, and a slope is that times the frequency over the bulk modulus, both at zero pressure and 0 K.", "In our tests, two codes' Grüneisen parameters differed by up to 0.15 for lines above 170 cm⁻¹, and mostly by up to 0.4 for those from 90 to 150, and none under 90 was compared. For a line near 90 cm⁻¹ that pressure softens fast, they were −5.9 and −4.4.", "Polar modes are taken at their transverse frequencies.", "The cell's angles change too, so the axes' changes needn't add up to the volume's.", "The remaining notes are on the crystal's structure and ground state.", "r²SCAN can choose the wrong magnetic order, or give one to a crystal that really has none."], "caution": "The crystal's structure or ground state is in some doubt; see the notes after the results.", "values": {"highest_mode_slope_cm-1_per_GPa": 1.8, "highest_mode_gruneisen_parameter": 0.2, "least_gruneisen_parameter_of_modes_from_50_cm-1": -0.2, "modes": [{"frequency_cm-1": 117, "symmetry": "Au", "allowed_in": "infrared", "gruneisen_parameter": 1.4, "slope_cm-1_per_GPa": 1.6, "kinetic_energy_and_motion": "Cu 95%"}, {"frequency_cm-1": 129, "symmetry": "Bu", "allowed_in": "infrared", "gruneisen_parameter": 2.1, "slope_cm-1_per_GPa": 2.6, "kinetic_energy_and_motion": "Cu 72%"}, {"frequency_cm-1": 133, "symmetry": "Ag", "allowed_in": "Raman", "gruneisen_parameter": 0.2, "slope_cm-1_per_GPa": 0.3, "kinetic_energy_and_motion": "O 38%, V 37%, Mg 25%"}, {"frequency_cm-1": 142, "symmetry": "Ag", "allowed_in": "Raman", "gruneisen_parameter": -0.2, "slope_cm-1_per_GPa": -0.2, "kinetic_energy_and_motion": "V 45%, O 44%; shifts VO₄ groups"}, {"frequency_cm-1": 151, "symmetry": "Bg", "allowed_in": "Raman", "gruneisen_parameter": 0.2, "slope_cm-1_per_GPa": 0.3, "kinetic_energy_and_motion": "V 47%, O 46%; shifts VO₄ groups"}, {"frequency_cm-1": 155, "symmetry": "Au", "allowed_in": "infrared", "gruneisen_parameter": 0.6, "slope_cm-1_per_GPa": 0.8, "kinetic_energy_and_motion": "V 36%, O 32%, Cu 28%; shifts VO₄ groups"}, {"frequency_cm-1": 167, "symmetry": "Au", "allowed_in": "infrared", "gruneisen_parameter": 0.8, "slope_cm-1_per_GPa": 1.3, "kinetic_energy_and_motion": "O 38%, Cu 35%"}, {"frequency_cm-1": 172, "symmetry": "Ag", "allowed_in": "Raman", "gruneisen_parameter": 1.56, "slope_cm-1_per_GPa": 2.5, "kinetic_energy_and_motion": "O 56%, Mg 38%"}, {"frequency_cm-1": 177, "symmetry": "Bu", "allowed_in": "infrared", "gruneisen_parameter": 0.99, "slope_cm-1_per_GPa": 1.6, "kinetic_energy_and_motion": "Cu 37%, O 32%, Mg 22%"}, {"frequency_cm-1": 190, "symmetry": "Bg", "allowed_in": "Raman", "gruneisen_parameter": 1.31, "slope_cm-1_per_GPa": 2.3, "kinetic_energy_and_motion": "O 58%, V 23%, Mg 19%"}, {"frequency_cm-1": 194, "symmetry": "Au", "allowed_in": "infrared", "gruneisen_parameter": 1.05, "slope_cm-1_per_GPa": 1.9, "kinetic_energy_and_motion": "O 41%, V 34%, Mg 19%; shifts VO₄ groups"}, {"frequency_cm-1": 194, "symmetry": "Bu", "allowed_in": "infrared", "gruneisen_parameter": 0.71, "slope_cm-1_per_GPa": 1.3, "kinetic_energy_and_motion": "O 61%, V 24%"}, {"frequency_cm-1": 202, "symmetry": "Bu", "allowed_in": "infrared", "gruneisen_parameter": 0.35, "slope_cm-1_per_GPa": 0.7, "kinetic_energy_and_motion": "Cu 53%, O 22%"}, {"frequency_cm-1": 205, "symmetry": "Ag", "allowed_in": "Raman", "gruneisen_parameter": 1.1, "slope_cm-1_per_GPa": 2.1, "kinetic_energy_and_motion": "V 49%, O 47%; shifts VO₄ groups"}, {"frequency_cm-1": 209, "symmetry": "Bg", "allowed_in": "Raman", "gruneisen_parameter": 0.34, "slope_cm-1_per_GPa": 0.7, "kinetic_energy_and_motion": "O 56%, Mg 25%, V 20%"}, {"frequency_cm-1": 221, "symmetry": "Bg", "allowed_in": "Raman", "gruneisen_parameter": 0.72, "slope_cm-1_per_GPa": 1.5, "kinetic_energy_and_motion": "V 52%, O 38%; shifts VO₄ groups"}, {"frequency_cm-1": 224, "symmetry": "Ag", "allowed_in": "Raman", "gruneisen_parameter": 1.0, "slope_cm-1_per_GPa": 2.1, "kinetic_energy_and_motion": "Mg 64%, O 30%"}, {"frequency_cm-1": 230, "symmetry": "Au", "allowed_in": "infrared", "gruneisen_parameter": 0.48, "slope_cm-1_per_GPa": 1.0, "kinetic_energy_and_motion": "O 46%, Cu 46%"}, {"frequency_cm-1": 230, "symmetry": "Bu", "allowed_in": "infrared", "gruneisen_parameter": 1.3, "slope_cm-1_per_GPa": 2.8, "kinetic_energy_and_motion": "O 37%, Mg 33%, V 20%"}, {"frequency_cm-1": 244, "symmetry": "Au", "allowed_in": "infrared", "gruneisen_parameter": 0.96, "slope_cm-1_per_GPa": 2.2, "kinetic_energy_and_motion": "O 47%, Mg 36%"}, {"frequency_cm-1": 249, "symmetry": "Bg", "allowed_in": "Raman", "gruneisen_parameter": 0.75, "slope_cm-1_per_GPa": 1.7, "kinetic_energy_and_motion": "O 80%"}, {"frequency_cm-1": 251, "symmetry": "Ag", "allowed_in": "Raman", "gruneisen_parameter": 0.91, "slope_cm-1_per_GPa": 2.1, "kinetic_energy_and_motion": "O 92%; turns VO₄ groups"}, {"frequency_cm-1": 262, "symmetry": "Bu", "allowed_in": "infrared", "gruneisen_parameter": 0.77, "slope_cm-1_per_GPa": 1.9, "kinetic_energy_and_motion": "O 33%, Cu 29%, Mg 26%"}, {"frequency_cm-1": 265, "symmetry": "Bg", "allowed_in": "Raman", "gruneisen_parameter": 1.46, "slope_cm-1_per_GPa": 3.6, "kinetic_energy_and_motion": "O 85%; turns VO₄ groups"}, {"frequency_cm-1": 277, "symmetry": "Ag", "allowed_in": "Raman", "gruneisen_parameter": 1.13, "slope_cm-1_per_GPa": 2.9, "kinetic_energy_and_motion": "O 68%, V 18%"}, {"frequency_cm-1": 282, "symmetry": "Bu", "allowed_in": "infrared", "gruneisen_parameter": 0.61, "slope_cm-1_per_GPa": 1.6, "kinetic_energy_and_motion": "O 57%, Cu 22%"}, {"frequency_cm-1": 288, "symmetry": "Au", "allowed_in": "infrared", "gruneisen_parameter": 0.16, "slope_cm-1_per_GPa": 0.4, "kinetic_energy_and_motion": "O 62%, V 27%; bends VO₄ groups"}, {"frequency_cm-1": 292, "symmetry": "Bg", "allowed_in": "Raman", "gruneisen_parameter": 1.77, "slope_cm-1_per_GPa": 4.8, "kinetic_energy_and_motion": "Mg 47%, O 45%; stretches Mg–O"}, {"frequency_cm-1": 305, "symmetry": "Au", "allowed_in": "infrared", "gruneisen_parameter": 1.53, "slope_cm-1_per_GPa": 4.3, "kinetic_energy_and_motion": "O 73%"}, {"frequency_cm-1": 308, "symmetry": "Bu", "allowed_in": "infrared", "gruneisen_parameter": 1.8, "slope_cm-1_per_GPa": 5.1, "kinetic_energy_and_motion": "O 72%, Mg 17%; stretches Mg–O"}, {"frequency_cm-1": 313, "symmetry": "Ag", "allowed_in": "Raman", "gruneisen_parameter": 1.99, "slope_cm-1_per_GPa": 5.8, "kinetic_energy_and_motion": "O 73%, Mg 22%; stretches Mg–O"}, {"frequency_cm-1": 319, "symmetry": "Bg", "allowed_in": "Raman", "gruneisen_parameter": 0.86, "slope_cm-1_per_GPa": 2.5, "kinetic_energy_and_motion": "Mg 51%, O 35%"}, {"frequency_cm-1": 326, "symmetry": "Au", "allowed_in": "infrared", "gruneisen_parameter": 1.91, "slope_cm-1_per_GPa": 5.7, "kinetic_energy_and_motion": "O 52%, Mg 34%; stretches Mg–O"}, {"frequency_cm-1": 330, "symmetry": "Bu", "allowed_in": "infrared", "gruneisen_parameter": 0.84, "slope_cm-1_per_GPa": 2.5, "kinetic_energy_and_motion": "O 74%, Mg 15%; bends VO₄ groups"}, {"frequency_cm-1": 332, "symmetry": "Au", "allowed_in": "infrared", "gruneisen_parameter": 0.25, "slope_cm-1_per_GPa": 0.8, "kinetic_energy_and_motion": "O 57%, Mg 27%; bends VO₄ groups"}, {"frequency_cm-1": 346, "symmetry": "Bu", "allowed_in": "infrared", "gruneisen_parameter": 1.25, "slope_cm-1_per_GPa": 4.0, "kinetic_energy_and_motion": "O 70%, Mg 18%"}, {"frequency_cm-1": 351, "symmetry": "Ag", "allowed_in": "Raman", "gruneisen_parameter": 0.74, "slope_cm-1_per_GPa": 2.4, "kinetic_energy_and_motion": "O 87%; bends VO₄ groups"}, {"frequency_cm-1": 361, "symmetry": "Ag", "allowed_in": "Raman", "gruneisen_parameter": 0.92, "slope_cm-1_per_GPa": 3.1, "kinetic_energy_and_motion": "O 72%, Mg 22%; bends VO₄ groups"}, {"frequency_cm-1": 370, "symmetry": "Bg", "allowed_in": "Raman", "gruneisen_parameter": 1.46, "slope_cm-1_per_GPa": 5.0, "kinetic_energy_and_motion": "O 81%; stretches Mg–O"}, {"frequency_cm-1": 371, "symmetry": "Au", "allowed_in": "infrared", "gruneisen_parameter": 0.94, "slope_cm-1_per_GPa": 3.2, "kinetic_energy_and_motion": "O 51%, Mg 27%"}, {"frequency_cm-1": 374, "symmetry": "Bu", "allowed_in": "infrared", "gruneisen_parameter": 1.35, "slope_cm-1_per_GPa": 4.7, "kinetic_energy_and_motion": "O 46%, Mg 42%; stretches Mg–O"}, {"frequency_cm-1": 380, "symmetry": "Ag", "allowed_in": "Raman", "gruneisen_parameter": 1.48, "slope_cm-1_per_GPa": 5.2, "kinetic_energy_and_motion": "O 52%, Mg 40%; stretches Mg–O"}, {"frequency_cm-1": 388, "symmetry": "Au", "allowed_in": "infrared", "gruneisen_parameter": 1.75, "slope_cm-1_per_GPa": 6.3, "kinetic_energy_and_motion": "Mg 54%, O 40%; stretches Mg–O"}, {"frequency_cm-1": 389, "symmetry": "Bu", "allowed_in": "infrared", "gruneisen_parameter": 0.92, "slope_cm-1_per_GPa": 3.3, "kinetic_energy_and_motion": "O 70%, Mg 20%; bends VO₄ groups"}, {"frequency_cm-1": 401, "symmetry": "Bg", "allowed_in": "Raman", "gruneisen_parameter": 1.53, "slope_cm-1_per_GPa": 5.6, "kinetic_energy_and_motion": "Mg 60%, O 38%; stretches Mg–O"}, {"frequency_cm-1": 411, "symmetry": "Au", "allowed_in": "infrared", "gruneisen_parameter": 1.16, "slope_cm-1_per_GPa": 4.4, "kinetic_energy_and_motion": "O 71%, Mg 20%; stretches Mg–O"}, {"frequency_cm-1": 413, "symmetry": "Bg", "allowed_in": "Raman", "gruneisen_parameter": 0.99, "slope_cm-1_per_GPa": 3.8, "kinetic_energy_and_motion": "O 72%, Mg 24%; bends VO₄ groups"}, {"frequency_cm-1": 413, "symmetry": "Ag", "allowed_in": "Raman", "gruneisen_parameter": 0.56, "slope_cm-1_per_GPa": 2.1, "kinetic_energy_and_motion": "O 86%; bends VO₄ groups"}, {"frequency_cm-1": 427, "symmetry": "Au", "allowed_in": "infrared", "gruneisen_parameter": 0.98, "slope_cm-1_per_GPa": 3.9, "kinetic_energy_and_motion": "O 77%, Mg 17%; bends VO₄ groups"}, {"frequency_cm-1": 435, "symmetry": "Bu", "allowed_in": "infrared", "gruneisen_parameter": 0.55, "slope_cm-1_per_GPa": 2.2, "kinetic_energy_and_motion": "O 87%; bends VO₄ groups"}, {"frequency_cm-1": 447, "symmetry": "Bg", "allowed_in": "Raman", "gruneisen_parameter": 0.76, "slope_cm-1_per_GPa": 3.1, "kinetic_energy_and_motion": "O 85%; bends VO₄ groups"}, {"frequency_cm-1": 449, "symmetry": "Ag", "allowed_in": "Raman", "gruneisen_parameter": 1.34, "slope_cm-1_per_GPa": 5.5, "kinetic_energy_and_motion": "O 70%, Mg 28%; stretches Mg–O"}, {"frequency_cm-1": 458, "symmetry": "Bu", "allowed_in": "infrared", "gruneisen_parameter": 1.23, "slope_cm-1_per_GPa": 5.2, "kinetic_energy_and_motion": "O 71%, Mg 25%; bends VO₄ groups"}, {"frequency_cm-1": 476, "symmetry": "Bg", "allowed_in": "Raman", "gruneisen_parameter": 0.7, "slope_cm-1_per_GPa": 3.1, "kinetic_energy_and_motion": "O 91%; bends VO₄ groups"}, {"frequency_cm-1": 478, "symmetry": "Bg", "allowed_in": "Raman", "gruneisen_parameter": 1.09, "slope_cm-1_per_GPa": 4.8, "kinetic_energy_and_motion": "O 88%; bends VO₄ groups"}, {"frequency_cm-1": 487, "symmetry": "Ag", "allowed_in": "Raman", "gruneisen_parameter": 0.73, "slope_cm-1_per_GPa": 3.3, "kinetic_energy_and_motion": "O 91%; bends VO₄ groups"}, {"frequency_cm-1": 489, "symmetry": "Au", "allowed_in": "infrared", "gruneisen_parameter": 1.08, "slope_cm-1_per_GPa": 4.9, "kinetic_energy_and_motion": "O 91%; bends VO₄ groups"}, {"frequency_cm-1": 494, "symmetry": "Bu", "allowed_in": "infrared", "gruneisen_parameter": 0.79, "slope_cm-1_per_GPa": 3.6, "kinetic_energy_and_motion": "O 77%, Cu 16%; bends VO₄ groups"}, {"frequency_cm-1": 495, "symmetry": "Au", "allowed_in": "infrared", "gruneisen_parameter": 0.83, "slope_cm-1_per_GPa": 3.8, "kinetic_energy_and_motion": "O 83%; bends VO₄ groups"}, {"frequency_cm-1": 651, "symmetry": "Ag", "allowed_in": "Raman", "gruneisen_parameter": 0.78, "slope_cm-1_per_GPa": 4.7, "kinetic_energy_and_motion": "O 65%, V 34%; stretches V–O antisymmetrically"}, {"frequency_cm-1": 652, "symmetry": "Au", "allowed_in": "infrared", "gruneisen_parameter": 0.85, "slope_cm-1_per_GPa": 5.1, "kinetic_energy_and_motion": "O 69%, V 29%; stretches V–O antisymmetrically"}, {"frequency_cm-1": 663, "symmetry": "Bu", "allowed_in": "infrared", "gruneisen_parameter": 0.89, "slope_cm-1_per_GPa": 5.4, "kinetic_energy_and_motion": "O 72%, V 26%; stretches V–O antisymmetrically"}, {"frequency_cm-1": 715, "symmetry": "Bg", "allowed_in": "Raman", "gruneisen_parameter": 0.67, "slope_cm-1_per_GPa": 4.4, "kinetic_energy_and_motion": "O 79%, V 18%; stretches V–O"}, {"frequency_cm-1": 793, "symmetry": "Ag", "allowed_in": "Raman", "gruneisen_parameter": 0.44, "slope_cm-1_per_GPa": 3.2, "kinetic_energy_and_motion": "O 74%, V 26%; stretches V–O antisymmetrically"}, {"frequency_cm-1": 802, "symmetry": "Bu", "allowed_in": "infrared", "gruneisen_parameter": 0.55, "slope_cm-1_per_GPa": 4.1, "kinetic_energy_and_motion": "O 72%, V 28%; stretches V–O antisymmetrically"}, {"frequency_cm-1": 808, "symmetry": "Au", "allowed_in": "infrared", "gruneisen_parameter": 0.56, "slope_cm-1_per_GPa": 4.2, "kinetic_energy_and_motion": "O 77%, V 23%; stretches V–O"}, {"frequency_cm-1": 813, "symmetry": "Bg", "allowed_in": "Raman", "gruneisen_parameter": 0.43, "slope_cm-1_per_GPa": 3.2, "kinetic_energy_and_motion": "O 68%, V 32%; stretches V–O antisymmetrically"}, {"frequency_cm-1": 841, "symmetry": "Au", "allowed_in": "infrared", "gruneisen_parameter": 0.77, "slope_cm-1_per_GPa": 6.0, "kinetic_energy_and_motion": "O 74%, V 25%; stretches V–O antisymmetrically"}, {"frequency_cm-1": 848, "symmetry": "Ag", "allowed_in": "Raman", "gruneisen_parameter": 0.66, "slope_cm-1_per_GPa": 5.2, "kinetic_energy_and_motion": "O 69%, V 31%; stretches V–O antisymmetrically"}, {"frequency_cm-1": 867, "symmetry": "Bu", "allowed_in": "infrared", "gruneisen_parameter": 0.69, "slope_cm-1_per_GPa": 5.5, "kinetic_energy_and_motion": "O 85%, V 15%; stretches V–O"}, {"frequency_cm-1": 867, "symmetry": "Bg", "allowed_in": "Raman", "gruneisen_parameter": 0.69, "slope_cm-1_per_GPa": 5.6, "kinetic_energy_and_motion": "O 80%, V 19%; stretches V–O"}, {"frequency_cm-1": 901, "symmetry": "Ag", "allowed_in": "Raman", "gruneisen_parameter": 0.21, "slope_cm-1_per_GPa": 1.8, "kinetic_energy_and_motion": "O 86%; stretches V–O"}, {"frequency_cm-1": 909, "symmetry": "Au", "allowed_in": "infrared", "gruneisen_parameter": 0.15, "slope_cm-1_per_GPa": 1.2, "kinetic_energy_and_motion": "O 80%, V 20%; stretches V–O"}, {"frequency_cm-1": 912, "symmetry": "Bg", "allowed_in": "Raman", "gruneisen_parameter": 0.15, "slope_cm-1_per_GPa": 1.3, "kinetic_energy_and_motion": "O 76%, V 24%; stretches V–O"}, {"frequency_cm-1": 931, "symmetry": "Bu", "allowed_in": "infrared", "gruneisen_parameter": 0.2, "slope_cm-1_per_GPa": 1.8, "kinetic_energy_and_motion": "O 75%, V 24%; stretches V–O antisymmetrically"}], "bulk_modulus_GPa": 108, "percent_change_of_axes_for_1_percent_of_volume": {"a": 0.19, "b": 0.25, "c": 0.48}}, "structure": {"cell": {"a": 6.388, "b": 8.12, "c": 6.162, "beta": 115.99}, "sites": [["Cu", "2a", 0, 0, 0], ["Mg", "4e", 0.2709, 0.2492, 0.3836], ["V", "4e", 0.2425, 0.6248, 0.1375], ["O", "4e", 0.0059, 0.2385, 0.0019], ["O", "4e", 0.225, 0.5025, 0.3571], ["O", "4e", 0.2461, 0.5029, 0.923], ["O", "4e", 0.4999, 0.2295, 0.2402]], "relaxed_in": "r²SCAN", "starting_structure": "a calculated one from the Materials Project"}, "ground_state": {"method": "r²SCAN", "program": "dft", "energy_above_hull_meV_per_atom": 8, "magnetic_order": "ferromagnetic", "kind_of_order_is_decided_in_this_method": false}, "notes_on_the_results": {"notes": ["A separate calculation of its harmonic spectrum, by frozen waves, found no imaginary mode at its own wavevectors.", "The remaining notes are on the crystal's structure and ground state.", "The magnetic order is undecided, since the lowest states are too close to rank with confidence.", "Without a U, the gap in r²SCAN of a compound with moments on an open d shell can be several times too narrow."]}, "run_times": {"this_property": ["r²SCAN relaxation in a fixed cell, 9 runs (26 atoms, 144 k-points, spin-polarised): from 39 s (2 steps) to 69 s (5 steps) on 16 vCPUs (AMD EPYC), summing to 8.2 min.", "r²SCAN finite-difference Γ-point phonons with their ground state, 3 runs (26 atoms, 90 k-points, spin-polarised): 14 to 17 min each on 16 vCPUs, summing to 49 min.", "Together these used 15 vCPU-hours."]}}